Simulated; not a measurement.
{"material": "ScPd₃ on ZnSe(110)", "family": "metallic compounds on III–V and II–VI semiconductors", "design": {"semiconductor": "ZnSe", "face": "(110)", "contact": "ScPd3"}, "name": "ScPd₃ on ZnSe(110)", "semiconductor": "ZnSe", "semiconductor_face": "(110)", "contact": "ScPd3", "contact_structure": "relaxed from COD 1523568", "contact_space_group": "Pm-3m", "spin": "none, so any magnetic order is left out", "terminating_element": null, "segregated_element": null, "method": "Periodic cells of alternating semiconductor and contact, each with two interfaces and its own orientation of the contact, which takes the strain. The learned potential PET-MAD chose each cell's endings and arrangement. Our DFT code then relaxed all but the semiconductor's middle in r²SCAN (PAW, 480 eV). A barrier joins r²SCAN's Fermi level to the bulk's HSE06 band edges through the electrostatic potential in that middle, with spin–orbit coupling in the valence edge. It and the interface energy are means of the cell's two interfaces. The interface energy is against the bulk semiconductor and the strained contact, whose strain energy is the learned potential's, at the chemical potentials given, which are in the middle of any range that is left free, and against the pure element for any added atoms. That with no reservoir has each cell at the potentials that favour it least, of those that the two crystals allow. A relaxation has settled once its forces are under 0.12 eV/Å and the next step promises under 0.03 eV, or once they are under 0.35 eV/Å and two steps have gained under 0.03 eV.", "check_against_measurements": {"summary": "This method failed its comparison with measurements on such contacts. Against 47 published barriers of cleanly laid contacts on III–V crystals, nearly all pure metals and two on an antimony-covered face, it was 0.30 eV off (root mean square), and 0.19 eV too low on average. The difference between two contacts on one crystal was 0.22 eV off, which is worse than the 0.17 eV of predicting none, though the difference between two semiconductors under one metal did beat that. These compounds, the ordered alloys and interface energies are unchecked. So these values are this method's, and aren't known to be a real contact's.", "properties": {}}, "notes": ["with one cell, the barrier is that of the arrangement found, and another search could give a different one", "every interface is clean and at 0 K; the search lets the outer 3 to 4 Å of each crystal mix, which for a reactive metal can take up most or all of the contact, as that may be only 11 Å thick", "the search is short and can miss the lowest arrangement, and the barriers have no image lowering or band bending", "the k-mesh is shifted to leave out the zone's centre, so states at a band's very edge aren't sampled; a negative barrier means that the Fermi level lies in the band, and its size is rough", "VASP supplied the band edges' small steps from the k-mesh to the true extrema, and the spin–orbit shift", "the comparison with measurements above has no II–VI crystal; in a separate one, electron barriers on ZnS, ZnTe and CdTe were nearly 0.4 eV too low"], "caution": "Some of these results are doubtful; see the notes after them.", "electron_barrier_eV": 0.6, "hole_barrier_eV": 1.69, "hse06_band_gap_eV": 2.29, "interface_energy_J_per_m2": 0.02, "interface_energy_with_no_reservoir_J_per_m2": 1.67, "values_are": "means over the cells", "cells_without_a_result": 0, "barrier_standard_error_eV": 0.23, "barrier_standard_error_is": "from the difference between a cell's two interfaces", "chemical_potentials_against_the_elements_eV": {"Zn": -0.85, "Se": -0.85, "Sc": -1.77, "Pd": -0.59}, "cells": [{"contact_face": "(110)", "contact_strains_percent": [0.9, 0.9], "area_angstrom2": 45.4, "formula": "Pd26Sc12Se28Zn24", "electron_barrier_eV": 0.6, "hole_barrier_eV": 1.69, "interface_energy_J_per_m2": 0.02, "rough_electron_barriers_at_the_semiconductors_upper_and_lower_faces_from_the_field_in_its_middle_eV": [0.83, 0.37], "k_mesh": [4, 4, 1], "largest_force_eV_per_angstrom": 0.058, "relaxation_settled": true, "thickest_mixed_layer_angstrom": 0.0, "contact_atoms": 38, "contact_atoms_over_3.6_angstrom_from_the_semiconductors": 26, "structure_from_the_learned_potential": {"lattice_angstrom": [[4.007, 5.667, 0.0], [-4.007, 5.667, 0.0], [1.979, 0.891, 40.03]], "species": ["Sc", "Sc", "Pd", "Pd", "Pd", "Pd", "Pd", "Pd", "Pd", "Pd", "Sc", "Sc", "Sc", "Sc", "Se", "Se", "Se", "Se", "Zn", "Zn", "Zn", "Zn", "Se", "Se", "Zn", "Zn", "Se", "Se", "Se", "Se", "Zn", "Zn", "Se", "Se", "Zn", "Zn", "Se", "Se", "Zn", "Zn", "Se", "Se", "Zn", "Zn", "Se", "Se", "Zn", "Zn", "Se", "Se", "Zn", "Zn", "Se", "Se", "Zn", "Zn", "Se", "Se", "Zn", "Zn", "Zn", "Zn", "Se", "Se", "Se", "Se", "Sc", "Sc", "Pd", "Pd", "Pd", "Pd", "Pd", "Pd", "Pd", "Pd", "Sc", "Sc", "Pd", "Pd", "Pd", "Pd", "Sc", "Sc", "Pd", "Pd", "Pd", "Pd", "Pd", "Pd"], "cartesian_positions_angstrom": [[0.007, 10.22, -18.886], [0.008, 4.553, -18.886], [0.006, 1.721, -18.714], [0.006, 7.388, -18.714], [-1.999, 3.117, -17.326], [2.008, 3.118, -17.324], [-1.999, 5.988, -17.311], [2.009, 5.986, -17.309], [0.002, 4.543, -16.12], [0.006, 10.209, -16.12], [0.008, 1.725, -15.894], [0.009, 7.393, -15.893], [2.01, 4.552, -14.44], [-1.997, 4.553, -14.433], [2.01, 7.306, -14.018], [-1.997, 7.307, -14.018], [0.002, 4.336, -12.176], [0.003, 10.003, -12.177], [-1.999, 8.487, -11.869], [2.009, 8.485, -11.868], [0.001, 5.65, -10.08], [0.002, 11.317, -10.08], [-2.002, 7.066, -9.96], [2.005, 7.064, -9.959], [-2.001, 8.521, -7.97], [2.006, 8.52, -7.97], [0.001, 4.262, -8.053], [0.001, 9.929, -8.053], [-2.004, 7.084, -6.011], [2.004, 7.084, -6.011], [0.0, 0.0, -6.011], [0.0, 5.667, -6.011], [0.0, 9.918, -4.007], [0.0, 4.25, -4.007], [-2.004, 8.501, -4.007], [-2.004, 2.834, -4.007], [-2.004, 7.084, -2.004], [2.004, 7.084, -2.004], [0.0, 0.0, -2.004], [0.0, 5.667, -2.004], [0.0, 9.918, 0.0], [0.0, 4.25, 0.0], [-2.004, 8.501, 0.0], [-2.004, 2.834, 0.0], [-2.004, 7.084, 2.004], [2.004, 7.084, 2.004], [0.0, 0.0, 2.004], [0.0, 5.667, 2.004], [0.0, 9.918, 4.007], [0.0, 4.25, 4.007], [2.004, 2.834, 4.007], [-2.004, 2.834, 4.007], [-2.004, 7.084, 6.011], [2.004, 7.084, 6.011], [0.0, 0.0, 6.011], [0.0, 5.667, 6.011], [-0.001, 9.896, 7.99], [-0.0, 4.228, 7.99], [2.004, 8.481, 8.034], [-2.003, 8.481, 8.034], [0.001, 11.407, 9.882], [0.001, 5.74, 9.882], [2.003, 7.112, 10.108], [-2.004, 7.112, 10.108], [-0.006, 9.774, 11.774], [-0.006, 4.106, 11.774], [-2.009, 8.206, 12.707], [1.998, 8.206, 12.707], [-2.019, 5.544, 12.97], [1.988, 5.544, 12.971], [-0.016, 6.921, 14.244], [-0.015, 1.254, 14.244], [-0.017, 4.05, 14.317], [-0.017, 9.717, 14.317], [1.988, 8.266, 15.629], [-2.019, 8.267, 15.63], [-2.018, 5.462, 15.699], [1.989, 5.461, 15.7], [-0.017, 9.697, 17.055], [-0.017, 4.03, 17.055], [-0.018, 1.209, 17.065], [-0.018, 6.876, 17.065], [-2.02, 8.282, 18.448], [1.987, 8.282, 18.448], [1.986, 5.451, 18.459], [-2.021, 5.451, 18.459], [-0.018, 6.876, 19.875], [-0.018, 1.208, 19.876], [-0.019, 9.678, 19.863], [-0.02, 4.011, 19.863]]}, "structure_relaxed_in_r2scan": {"lattice_angstrom": [[4.007, 5.667, 0.0], [-4.007, 5.667, 0.0], [1.983, 0.907, 40.009]], "species": ["Sc", "Sc", "Pd", "Pd", "Pd", "Pd", "Pd", "Pd", "Pd", "Pd", "Sc", "Sc", "Sc", "Sc", "Se", "Se", "Se", "Se", "Zn", "Zn", "Zn", "Zn", "Se", "Se", "Zn", "Zn", "Se", "Se", "Se", "Se", "Zn", "Zn", "Se", "Se", "Zn", "Zn", "Se", "Se", "Zn", "Zn", "Se", "Se", "Zn", "Zn", "Se", "Se", "Zn", "Zn", "Se", "Se", "Zn", "Zn", "Se", "Se", "Zn", "Zn", "Se", "Se", "Zn", "Zn", "Zn", "Zn", "Se", "Se", "Se", "Se", "Sc", "Sc", "Pd", "Pd", "Pd", "Pd", "Pd", "Pd", "Pd", "Pd", "Sc", "Sc", "Pd", "Pd", "Pd", "Pd", "Sc", "Sc", "Pd", "Pd", "Pd", "Pd", "Pd", "Pd"], "cartesian_positions_angstrom": [[0.006, 10.227, -18.895], [0.006, 4.56, -18.895], [0.006, 1.722, -18.721], [0.006, 7.39, -18.721], [-1.998, 3.123, -17.329], [2.009, 3.123, -17.329], [-1.998, 5.986, -17.326], [2.01, 5.985, -17.325], [0.005, 4.552, -16.123], [0.007, 10.219, -16.123], [0.006, 1.722, -15.951], [0.006, 7.389, -15.951], [2.01, 4.559, -14.472], [-1.998, 4.56, -14.468], [2.009, 7.32, -14.001], [-1.998, 7.32, -14.001], [0.003, 4.332, -12.156], [0.003, 9.999, -12.156], [-2.0, 8.483, -11.873], [2.007, 8.482, -11.872], [0.002, 5.649, -10.098], [0.002, 11.316, -10.098], [-2.002, 7.066, -9.949], [2.006, 7.065, -9.948], [-2.002, 8.522, -7.982], [2.005, 8.522, -7.982], [0.001, 4.266, -8.038], [0.001, 9.933, -8.038], [-2.004, 7.084, -6.011], [2.004, 7.084, -6.011], [0.0, 0.0, -6.011], [0.0, 5.667, -6.011], [0.0, 9.918, -4.007], [0.0, 4.25, -4.007], [-2.004, 8.501, -4.007], [-2.004, 2.834, -4.007], [-2.004, 7.084, -2.004], [2.004, 7.084, -2.004], [0.0, 0.0, -2.004], [0.0, 5.667, -2.004], [0.0, 9.918, 0.0], [0.0, 4.25, 0.0], [-2.004, 8.501, 0.0], [-2.004, 2.834, 0.0], [-2.004, 7.084, 2.004], [2.004, 7.084, 2.004], [0.0, 0.0, 2.004], [0.0, 5.667, 2.004], [0.0, 9.918, 4.007], [0.0, 4.25, 4.007], [2.004, 2.834, 4.007], [-2.004, 2.834, 4.007], [-2.004, 7.084, 6.011], [2.004, 7.084, 6.011], [0.0, 0.0, 6.011], [0.0, 5.667, 6.011], [-0.001, 9.891, 7.98], [-0.001, 4.224, 7.98], [2.003, 8.472, 8.068], [-2.004, 8.472, 8.068], [-0.003, 11.393, 9.91], [-0.003, 5.726, 9.91], [2.001, 7.094, 10.12], [-2.007, 7.094, 10.12], [-0.009, 9.71, 11.749], [-0.009, 4.043, 11.748], [-2.013, 8.184, 12.776], [1.994, 8.184, 12.776], [-2.015, 5.512, 12.913], [1.992, 5.512, 12.913], [-0.013, 6.916, 14.236], [-0.013, 1.249, 14.236], [-0.013, 4.094, 14.274], [-0.013, 9.761, 14.274], [1.99, 8.309, 15.604], [-2.017, 8.309, 15.604], [-2.017, 5.484, 15.687], [1.99, 5.484, 15.687], [-0.014, 9.728, 17.028], [-0.014, 4.061, 17.028], [-0.014, 1.242, 17.044], [-0.014, 6.91, 17.044], [-2.018, 8.304, 18.424], [1.989, 8.304, 18.424], [1.989, 5.467, 18.432], [-2.018, 5.467, 18.432], [-0.014, 6.888, 19.848], [-0.014, 1.22, 19.848], [-0.014, 9.696, 19.841], [-0.014, 4.029, 19.841]]}}], "notes_on_the_results": {"notes": ["in cell 1 the two interfaces together are rich in the semiconductor's anions, as the search could choose among a face's endings and add atoms; a real contact with fewer to draw on could have another barrier", "the search could add or remove atoms at the chemical potentials given, as if from a reservoir, and the interface energy includes what that gained; had the two crystals been their only source, with pure elements left over, the same cells would give 1.67 J/m², or less if those elements reacted in turn", "the calculated gap is 0.2 to 0.4 eV narrower than the measured one"]}, "run_times": ["structure search with the learned potential PET-MAD, 4 runs (90 to 190 atoms): 453 to 1,413 s each on 16 vCPUs (AMD EPYC).", "r²SCAN relaxation in our DFT code (90 atoms): 59 s on 16 vCPUs (AMD EPYC).", "r²SCAN single point in our DFT code (90 atoms): 544 s on 16 vCPUs (Intel Xeon)."]}